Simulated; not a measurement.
{"formula": "CaFe5Si3", "space_group": "Cmcm", "property": "band gap", "method": {"name": "HSE06, without phonons or spin–orbit coupling", "program": "dft", "known_error": "In our tests HSE06 closed several narrow gaps, of up to 0.3 eV, and an optical one of 0.75 eV. A zero can also be false where the real crystal has a lower symmetry."}, "notes": ["The remaining notes are on the crystal's structure and ground state.", "r²SCAN puts the magnetic metals Cr, Fe and Co too low in energy beside many of their compounds, so one that has been made can seem unstable, most of all where that element is among its competing phases.", "r²SCAN can give a metal moments that are too large, or that the real one lacks, and can choose the wrong order."], "values": {"band_gap_eV": 0.0}, "structure": {"cell": {"a": 3.649, "b": 12.273, "c": 11.697}, "sites": [["Ca", "4c", 0, 0.1608, 0.25], ["Fe", "4a", 0, 0, 0], ["Fe", "8f", 0, 0.1918, 0.5578], ["Fe", "8f", 0, 0.4427, 0.141], ["Si", "4c", 0, 0.8736, 0.25], ["Si", "8f", 0, 0.3796, 0.5529]], "relaxed_in": "r²SCAN", "starting_structure": "a calculated one from the Alexandria database"}, "ground_state": {"method": "r²SCAN", "program": "dft", "energy_above_hull_meV_per_atom": 68, "band_gap_eV": 0.0, "magnetic_order": "ferromagnetic"}, "notes_on_the_results": {"notes": ["Neither spin has a gap at the Fermi level in HSE06."]}, "run_times": {"this_property": ["HSE06 single point with band energies (18 atoms, 96 k-points, bands at 9 k-points, spin-polarised): 4.4 min on 16 vCPUs (AMD EPYC).", "HSE06 single point (18 atoms, 96 k-points, spin-polarised): 3.6 min on 16 vCPUs (AMD EPYC).", "Together these used 2.1 vCPU-hours."]}}